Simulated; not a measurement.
{"title": "Te in place of Sb, by its depth in AlSb(110)", "sort": "surface segregation", "process": "epitaxy on AlSb from the vapour, or its doping, pretreatment or contamination", "equation": "Te (deep) + Sb (shallow) → Te (shallow) + Sb (deep)", "surface": "AlSb(110): unreconstructed, and the face of cleavage rather than the usual one of growth. It is clean.", "series": [{"series": "surface segregation, as the crystal changes (dopant: Te; its sublattice: anion sites; face: (110); cover: none)", "what_changes": "the crystal", "here": "AlSb"}, {"series": "surface segregation, as the dopant changes (its sublattice: anion sites; crystal: AlSb; face: (110); cover: none)", "what_changes": "the dopant", "here": "Te"}], "method": {"slab": "The slab has 9 atomic layers, and was built at the bulk's r²SCAN+rVV10 lattice constants. Its lowest layer is held, as is the underside's ending of H. The top's reconstruction and cover were chosen, and weren't tested against others. The dopant was relaxed from the lattice's sites, and from those with four neighbours in the lattice also with one bond stretched. No other form, such as an interstitial, was searched for. For this record DFT relaxed all but the 24 held atoms of the slab's 120 (Al₅₄Sb₅₃H₁₂Te), in a periodic cell of 13.06 by 12.32 Å at 90° (1.61 nm²) that is 32.5 Å high.", "dft": "Plane-wave PAW DFT in our DFT code, with a cutoff of 510 eV (around which the plane waves fade out), a 2×2 mesh of k-points shifted from Γ by 0.5 and 0.5 of a step, Gaussian smearing of 0.02 eV and a dipole correction. Structures were converged on r²SCAN+rVV10's own forces, to 0.03 eV/Å unless a doubt says otherwise, by our optimiser, in which a learned potential only chooses the next point. Each energy is then a single point with a search for lower electronic states, magnetic ones included. The values in HSE06-D3(BJ), rev-vdW-DF2 and RPBE are such single points on r²SCAN+rVV10's structures, and not those methods' own minima or saddles. RPBE has no dispersion term, so can put a state that dispersion binds, as it does a large adsorbed molecule, far too high.", "search": "Each slab was relaxed by DFT from the built lattice, with no search for rebuilt forms, so a lower form may exist.", "warnings": "The optimiser's points go through the program's interface for dynamics, which can warn of a trajectory's energy whenever the search jumps to an unrelated structure. A real change of electronic state at a given structure shows against its single point, and is then listed as a doubt."}, "known_errors": ["This sort of step missed our check against measurements. Against 6 measured segregation enthalpies on Si(001) and Ge(001), r²SCAN+rVV10 was off by 0.29 eV on average (53% of their mean size), and too low in 4. On the same structures the error was 0.30 eV (53%) in HSE06-D3(BJ), 0.26 eV (47%) in rev-vdW-DF2, 0.28 eV (51%) in RPBE. Of 9 differences over 0.3 eV between those cases, r²SCAN+rVV10 had the right sign in 8, and was off by 0.39 eV (72%) on average. The references are all one laboratory's, from growth that may not have reached equilibrium, and no compound was checked.", "On our structures, mostly of non-metals, VASP's single points repeated 133 of r²SCAN+rVV10's barriers to 0.008 eV on average (1% of their mean size), and 159 reaction energies to 0.012 eV (1%). A finer k-mesh moved such values by under 0.01 eV on average (under 1%), and by 0.17 eV at most.", "Segregation energies can depend more on the k-mesh than that average, where the dopant gives a carrier. A dopant can also give its carrier to the surface's own states, and its energy then needn't have levelled off by the deep reference's layer.", "Energies are electronic ones, extrapolated to no smearing, with no zero-point, thermal or entropy terms and no spin–orbit coupling. They hold for this slab and coverage, and the slab's size wasn't varied for this case."], "doubts": ["Some of these results are doubtful; see the notes after them."], "values": [{"quantity": "segregation energy to the top atomic layer", "definition": "The neutral slab's energy with the Te atom there, less that with it in the sixth atomic layer, so it's negative where the shallower site is favoured. There is one Te atom to 161 Å² of the face, so neither state is the dilute bulk's. A state whose carrier was spread out was also relaxed from the structure and moments of one in which it's trapped.", "eV": {"r²SCAN+rVV10": -0.77, "HSE06-D3(BJ)": -0.83, "rev-vdW-DF2": -0.63, "RPBE": -0.63}, "agreement": "The slab's 3 methods with dispersion agree on the sign, and span 0.20 eV, or 26% of r²SCAN+rVV10's value. RPBE, without dispersion, has the same sign as r²SCAN+rVV10."}, {"quantity": "segregation energy to the second atomic layer", "definition": "As for the value before, at this site.", "eV": {"r²SCAN+rVV10": -0.17, "HSE06-D3(BJ)": -0.13, "rev-vdW-DF2": -0.1, "RPBE": -0.06}, "agreement": "The slab's 3 methods with dispersion agree on the sign, and span 0.07 eV, or 41% of r²SCAN+rVV10's value. RPBE, without dispersion, has the same sign as r²SCAN+rVV10."}, {"quantity": "segregation energy to the third atomic layer", "definition": "As for the value before, at this site.", "eV": {"r²SCAN+rVV10": -0.29, "HSE06-D3(BJ)": -0.29, "rev-vdW-DF2": -0.25, "RPBE": -0.26}, "agreement": "The slab's 3 methods with dispersion agree on the sign, and span 0.04 eV, or 14% of r²SCAN+rVV10's value. RPBE, without dispersion, has the same sign as r²SCAN+rVV10."}, {"quantity": "segregation energy to the fourth atomic layer", "definition": "As for the value before, at this site.", "eV": {"r²SCAN+rVV10": -0.22, "HSE06-D3(BJ)": -0.22, "rev-vdW-DF2": -0.19, "RPBE": -0.2}, "agreement": "The slab's 3 methods with dispersion agree on the sign, and span 0.03 eV, or 14% of r²SCAN+rVV10's value. RPBE, without dispersion, has the same sign as r²SCAN+rVV10."}], "notes": ["HSE06-D3(BJ)'s values are less sure, since the program warned of the state “Te in the third atomic layer”, the state “Te in the fourth atomic layer” and the state “Te in the sixth atomic layer” (gap may close)."], "states": {"about": "All of these are r²SCAN+rVV10's, unless a key names another method. An atom's number is its place in the cell, and a bonded neighbour is any atom within about 1.3 times the sum of the covalent radii, which at a saddle can be a mere contact. Atoms' moments are Hirshfeld's. A slab's gap and edges are those of the whole thin slab at its k-points, surface states and underside included, so they aren't the material's own. Those points omit Γ, so they can overstate even the slab's gap, and serve only to compare states. The dipole is the whole cell's, and is positive where its positive end is on top.", "each": [{"state": "Te in the top atomic layer", "formula": "Al₅₄Sb₅₃H₁₂Te", "forms_relaxed_by_dft": 1, "bonded_neighbours_Å": {"Te4": "Al8 2.66, Al16 2.70, Al7 2.73"}, "bader_charges_e": {"Te4": -1.38}, "moments_muB": {"cell": 1.0, "Al7": 0.27}, "gap_eV": {"r²SCAN+rVV10": 0.48, "HSE06-D3(BJ)": 0.57}, "band_edges_from_the_vacuum_eV": {"r²SCAN+rVV10": {"highest_filled": -4.4, "lowest_empty": -3.92}, "HSE06-D3(BJ)": {"highest_filled": -4.36, "lowest_empty": -3.78}}, "dipole_e_Å": 0.2, "positions_Å": "Te4 2.22 4.43 24.90; Al7 -0.13 5.35 23.88; Al8 4.50 5.61 24.18; Al16 2.16 2.98 22.63"}, {"state": "Te in the second atomic layer", "formula": "Al₅₄Sb₅₃H₁₂Te", "forms_relaxed_by_dft": 2, "bonded_neighbours_Å": {"Te20": "Al32 2.70, Al22 2.74, Al23 2.74, Al8 2.79"}, "bader_charges_e": {"Te20": -1.46}, "moments_muB": {"cell": 1.0, "Al8": 0.52}, "gap_eV": {"r²SCAN+rVV10": 0.42, "HSE06-D3(BJ)": 0.61}, "band_edges_from_the_vacuum_eV": {"r²SCAN+rVV10": {"highest_filled": -4.44, "lowest_empty": -4.02}, "HSE06-D3(BJ)": {"highest_filled": -4.48, "lowest_empty": -3.87}}, "dipole_e_Å": -0.01, "positions_Å": "Al8 4.35 5.94 24.85; Te20 4.35 7.58 22.59; Al22 2.15 9.21 22.70; Al23 6.56 9.21 22.70; Al32 4.35 6.03 20.37"}, {"state": "Te in the third atomic layer", "formula": "Al₅₄Sb₅₃H₁₂Te", "forms_relaxed_by_dft": 3, "bonded_neighbours_Å": {"Te28": "Al40 2.75, Al32 2.76, Al31 2.76, Al16 2.83"}, "bader_charges_e": {"Te28": -1.44}, "moments_muB": {"cell": 1.0}, "gap_eV": {"r²SCAN+rVV10": 0.29, "HSE06-D3(BJ)": 0.35}, "band_edges_from_the_vacuum_eV": {"r²SCAN+rVV10": {"highest_filled": -4.3, "lowest_empty": -4.01}, "HSE06-D3(BJ)": {"highest_filled": -4.2, "lowest_empty": -3.86}}, "dipole_e_Å": -0.08, "positions_Å": "Al16 2.18 2.96 22.86; Te28 2.18 4.52 20.49; Al31 -0.07 6.12 20.45; Al32 4.43 6.12 20.45; Al40 2.18 2.95 18.23"}, {"state": "Te in the fourth atomic layer", "formula": "Al₅₄Sb₅₃H₁₂Te", "forms_relaxed_by_dft": 2, "bonded_neighbours_Å": {"Te44": "Al56 2.73, Al46 2.76, Al47 2.76, Al32 2.80"}, "bader_charges_e": {"Te44": -1.44}, "moments_muB": {"cell": 1.0, "Al8": 0.15}, "gap_eV": {"r²SCAN+rVV10": 0.29, "HSE06-D3(BJ)": 0.35}, "band_edges_from_the_vacuum_eV": {"r²SCAN+rVV10": {"highest_filled": -4.37, "lowest_empty": -4.08}, "HSE06-D3(BJ)": {"highest_filled": -4.28, "lowest_empty": -3.93}}, "dipole_e_Å": -0.24, "positions_Å": "Al32 4.35 6.00 20.56; Te44 4.35 7.61 18.27; Al46 2.11 9.20 18.31; Al47 6.60 9.20 18.31; Al56 4.35 6.02 16.05"}, {"state": "Te in the sixth atomic layer", "formula": "Al₅₄Sb₅₃H₁₂Te", "forms_relaxed_by_dft": 3, "bonded_neighbours_Å": {"Te68": "Al80 2.73, Al70 2.76, Al71 2.76, Al56 2.77"}, "bader_charges_e": {"Te68": -1.45}, "moments_muB": {"cell": 1.0}, "gap_eV": {"r²SCAN+rVV10": 0.22, "HSE06-D3(BJ)": 0.28}, "band_edges_from_the_vacuum_eV": {"r²SCAN+rVV10": {"highest_filled": -4.31, "lowest_empty": -4.09}, "HSE06-D3(BJ)": {"highest_filled": -4.22, "lowest_empty": -3.95}}, "dipole_e_Å": -0.59, "positions_Å": "Al56 4.35 6.01 16.20; Te68 4.35 7.61 13.94; Al70 2.10 9.20 13.94; Al71 6.61 9.20 13.94; Al80 4.35 6.02 11.71"}]}, "notes_on_the_results": {"doubts": ["In the deep reference the dopant's carrier is spread out, while with the dopant in some shallower sites it's trapped on one other atom. Those values include that trapping, which a hybrid tends to favour.", "In the deep reference the dopant's carrier lies mostly on atoms of the surface. So that is no neutral dopant in the bulk, and each value depends on the reference's depth, through the two charges' attraction."]}, "run_times": ["r²SCAN+rVV10 relaxation in our DFT code, with the learned potential PET-MAD choosing the steps, 11 runs (120 atoms): 314 to 1,784 s each on 32 vCPUs (AMD EPYC, Intel Xeon).", "r²SCAN+rVV10 single point in our DFT code, with a search for lower electronic states, 11 runs (120 atoms): 155 to 1,209 s each on 32 vCPUs (AMD EPYC, Intel Xeon).", "rev-vdW-DF2 single point in our DFT code, with a search for lower electronic states, 5 runs (120 atoms): 382 to 767 s each on 32 vCPUs (AMD EPYC, Intel Xeon).", "RPBE single point in our DFT code, with a search for lower electronic states, 5 runs (120 atoms): 119 to 540 s each on 32 vCPUs (AMD EPYC, Intel Xeon).", "HSE06-D3(BJ) single point in our DFT code, with a search for lower electronic states, 5 runs (120 atoms): 32 to 36 s each on one H100."]}